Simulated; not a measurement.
{"formula": "CuRuO4", "space_group": "Pnc2", "property": "relaxed structure and formation energy", "method": {"name": "r²SCAN", "program": "dft", "known_error": "On oxides and halides in our tests, it missed measured formation enthalpies by 0.07 eV per atom and volumes by 1% on average. Its competing phases and elements may have used one too. Put on one zero, their energies agreed within 0.13 meV per atom in nine of ten, but about one magnetic run in fifty ended in another state."}, "notes": ["A learned potential took the relaxation's first steps, and DFT finished it. No distortion of lower symmetry was looked for, except any that an order of spins or orbitals brings, so the crystal may be unstable against one.", "The hull is built from a list of measured and predicted phases of these elements, in the same method. Most of those were relaxed by a learned potential and then loosely by DFT, which in a few left the potential's cell as it was.", "In our tests the cohesive energies of 22 transition metals missed by 0.4 eV per atom on average, and a compound carries its elements' errors in proportion.", "A label such as O1 counts that element's sites, in the structure's order.", "The formation energy is relative to fcc Cu, hcp Ru and O₂ molecules.", "r²SCAN binds monovalent Cu in oxides too weakly against divalent Cu and the metal, by about 0.1 eV for each Cu atom in our test against measurement. So it makes Cu₂O unstable against CuO and Cu, though the real one is stable.", "Without a U, r²SCAN can turn an insulating oxide or halide with moments into a metal.", "The calculation leaves out spin–orbit coupling, which is strong on Ru, and can change or remove the moments, and with them the order and any gap.", "r²SCAN can give a metal moments that are too large, or that the real one lacks, and can choose the wrong order."], "caution": "Some of these results are doubtful; see the notes after them.", "structure": {"cell": {"a": 4.899, "b": 4.393, "c": 5.565}, "sites": [["Cu", "2a", 0, 0, 0], ["Ru", "2b", 0.5, 0, 0.3162], ["O", "4c", 0.1791, 0.2284, 0.2718], ["O", "4c", 0.3353, 0.745, 0.5496]], "relaxed_in": "r²SCAN", "before_relaxation": {"source": "a calculated one from the Alexandria database", "space_group": "Pnc2", "cell": {"a": 4.955, "b": 4.453, "c": 5.717}, "sites": [["Cu", "2a", 0, 0, 0], ["Ru", "2b", 0.5, 0, 0.3321], ["O", "4c", 0.1914, 0.2257, 0.2801], ["O", "4c", 0.3364, 0.7457, 0.5559]]}}, "values": {"formation_energy_eV_per_atom": -0.847, "energy_above_hull_meV_per_atom": 35, "cohesive_energy_eV_per_atom": 4.44, "band_gap_eV": 0.0, "states_at_fermi_level_per_eV_per_atom": 0.19, "unenhanced_sommerfeld_coefficient_mJ_per_K2_per_mol_of_atoms": 0.45, "density_g_per_cm3": 6.34, "volume_Å3_per_atom": 9.98, "magnetic_order": "antiferromagnetic", "kind_of_order_is_decided_in_this_method": true, "net_moment_μB_per_formula_unit": 0.0, "dimensions_of_bonding": 3, "is_polar": true, "nearest_neighbours_Å": {"Ru–O": 1.88, "Cu–O": 1.95}, "neighbours": {"Cu": "6 O (2 at 1.95, 2 at 1.98 and 2 at 2.02 Å) [CuO₆ octahedron, angles 79 to 99°]", "Ru": "6 O (2 at 1.88, 2 at 1.90 and 2 at 2.00 Å) [RuO₆ octahedron, angles 82 to 98°]", "O1": "1 Ru at 1.88 Å and 2 Cu at 1.95 and 2.02 Å", "O2": "2 Ru at 1.90 and 2.00 Å and 1 Cu at 1.98 Å"}, "shortest_distances_of_other_pairs_Å": {"Cu–Ru": 3.02, "Cu–Cu": 3.55, "Ru–Ru": 3.55}, "lowest_mixture_of_other_formulas": [{"formula": "CuRu2O6", "space_group": "P4_2/mnm", "share_of_atoms": 0.75, "formation_energy_eV_per_atom": -1.001, "structure_is_by_analogy": true}, {"formula": "Cu3O4", "space_group": "P2_1/c", "share_of_atoms": 0.194, "formation_energy_eV_per_atom": -0.668, "structure_is_by_analogy": true}, {"formula": "O2", "space_group": "C2/m", "share_of_atoms": 0.056, "formation_energy_eV_per_atom": -0.028, "structure_is_from": "the Materials Project"}], "energy_above_that_mixture_meV_per_atom": 35}, "notes_on_the_results": {"notes": ["The states at the Fermi level are averaged over about 0.1 eV. Its bands overlap so little that this average may be what gives it most of them, so they and the Sommerfeld coefficient are only rough.", "Learned potentials relaxed some other structures of this formula and put them higher, and DFT didn't calculate them. The nearest is in space group I4_1/a, and is estimated to lie about 135 meV per atom higher.", "The relaxed crystal is itself among the listed phases, one from Alexandria.", "It has no gap, as the valence and conduction bands overlap, by at least 0.12 eV."]}, "run_times": {"relaxation_and_ground_state": ["The learned potential PET-MAD, first guess at the structure, which DFT may not use (12 atoms): 10 s on 4 vCPUs (AMD EPYC).", "r²SCAN single point, 2 runs (12 atoms, spin-polarised): 1.7 min (240 k-points, light settings) and 1.9 min (72 k-points) on 4 vCPUs.", "r²SCAN single point, 6 runs (spin-polarised, light settings): from 33 s (12 atoms, 240 k-points) to 6.0 min (24 atoms, 5×5×5 k-mesh) on 16 vCPUs, summing to 15 min.", "r²SCAN relaxation (12 atoms, 336 k-points, spin-polarised, 6 steps): 36 s on 16 vCPUs (Intel Xeon).", "r²SCAN relaxation (12 atoms, 336 k-points, spin-polarised, 7 steps): 2.1 min on 4 vCPUs (Intel Xeon 6975P-C).", "r²SCAN single point, 11 runs: from 11 s (12 atoms, 240 k-points, light settings) to 2.9 min (12 atoms, 720 k-points, spin-polarised) on 4 vCPUs, summing to 9.6 min.", "r²SCAN single point, 6 runs (spin-polarised): from 7 s (12 atoms, 240 k-points, light settings) to 30 s (24 atoms, 5×5×5 k-mesh, light settings) on 16 vCPUs, summing to 1.9 min.", "r²SCAN single point (24 atoms, 120 k-points, spin-polarised, light settings): 5 s on one H100 GPU.", "r²SCAN single point, with its SCF unconverged (24 atoms, 120 k-points, spin-polarised, light settings): 6.8 min on 4 vCPUs (Intel Xeon 6975P-C).", "r²SCAN single point with band energies, 2 runs (12 atoms, 720 k-points, spin-polarised): 4 s (bands at 35 k-points) and 5 s (bands at 524 k-points) on one H100 GPU.", "Together these used 6.2 vCPU-hours and 13 s of an H100."]}}